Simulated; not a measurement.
{"series": "Wet etching of B(OH)₂–OSi(OH)₃, with 2 further water molecules", "what_changes": "the etchant", "about": "These values are gathered from the members' own records, and the series may have further members that aren't given here. A pair of members is compared in the methods that have both. The methods disagree on it if two put it in opposite orders, each by more than any stated margin, and it's otherwise too close to tell if one is within that margin. Signs are counted likewise. A percentage is null where the mean size is within the margin. Agreement between methods doesn't show that they're right.", "quantities": [{"quantity": "the free-energy barrier at 25 °C, in kJ/mol, as the largest rise from the separate reactants, their complex or an intermediate", "methods_and_checks": ["Each cluster is a free molecule, whose name gives the bond that breaks after a dash, or as atoms 1 and 2 of its SMILES, and one step's rate isn't a film's etch rate. The functionals' values are def2-TZVPD single points by PySCF 2.15.1, in SMD water unless another continuum is named, on B3LYP-D4's structures, which a learned potential proposed, and with B3LYP-D4's vibrations. Any CCSD(T) is Psi4 1.11's DLPNO, with MP2's correction to the basis limit and ωB97M-V's solvation. The separate reactants are the cluster alone, and the etchant with its waters, each at 1 mol/L but for water, which is pure. Every method's barrier is along the path whose top is the lowest found by ωB97M-V, though it may start from a minimum beside that path, and every method's highest free energy is on that same path, which needn't be the lowest by the other methods. These calculations missed their check against measurements. ωB97M-V's barriers are 13 kJ/mol (17%) off on average for molecules in water, and order 49 of 53 clearly different pairs rightly, but its differences are about as far off as the measured ones are large. Against films' etch rates it's 27 kJ/mol (30%) off for Si, Ge and their compounds, and 44 (54%) too low for metals' oxides. It orders only 24 of 35 clear pairs of films rightly, and wrongly makes nitride faster than silica in dilute HF, and Ge slower than Si in H₂O₂.", {"for": ["OH⁻", "H₃O⁺ (hydrolysis)"], "about": "Water's own path also runs in such a bath, so a barrier above water's doesn't mean that this etchant slows the step."}, {"for": ["H₃O⁺ (hydrolysis)"], "about": "H₃O⁺ has to stay beside the bond, and one of its own few waters attacks, so its barrier is probably higher than in a bath. "}], "members": [{"member": "water", "note": "Associative.", "ωB97M-V": 72.2, "PBE0-D3(BJ)": 65.3, "r²SCAN-D4": 57.0, "LC-ωPBE-D3(BJ)": 69.8, "CCSD(T)": 83.5, "ωB97M-V in C-PCM": 85.3}, {"member": "OH⁻", "note": "Associative.", "ωB97M-V": 48.8, "PBE0-D3(BJ)": 55.5, "r²SCAN-D4": 48.8, "LC-ωPBE-D3(BJ)": 56.1, "CCSD(T)": 51.8, "ωB97M-V in C-PCM": 52.9}, {"member": "H₃O⁺ (hydrolysis)", "note": "Associative. Its record lists a doubt.", "PBE0-D3(BJ)": 62.5, "r²SCAN-D4": 60.2, "LC-ωPBE-D3(BJ)": 63.3, "CCSD(T)": 73.2, "ωB97M-V in C-PCM": 65.5}, {"member": "HF", "note": "Associative.", "ωB97M-V": 57.7, "PBE0-D3(BJ)": 57.6, "r²SCAN-D4": 46.9, "LC-ωPBE-D3(BJ)": 62.8, "CCSD(T)": 69.7, "ωB97M-V in C-PCM": 62.4}, {"member": "F⁻", "note": "Associative.", "ωB97M-V": 71.1, "PBE0-D3(BJ)": 74.5, "r²SCAN-D4": 68.1, "LC-ωPBE-D3(BJ)": 77.7, "CCSD(T)": 73.8, "ωB97M-V in C-PCM": 77.5}, {"member": "HF₂⁻", "note": "Associative.", "ωB97M-V": 54.1, "PBE0-D3(BJ)": 53.2, "r²SCAN-D4": 38.5, "LC-ωPBE-D3(BJ)": 60.5, "CCSD(T)": 66.6, "ωB97M-V in C-PCM": 60.7}, {"member": "H₃PO₄", "note": "Associative.", "ωB97M-V": 58.6, "PBE0-D3(BJ)": 55.7, "r²SCAN-D4": 52.7, "LC-ωPBE-D3(BJ)": 59.8, "ωB97M-V in C-PCM": 60.0}]}, {"quantity": "the path's highest free energy above the separate reactants at 25 °C, in kJ/mol", "methods_and_checks": ["Each cluster is a free molecule, whose name gives the bond that breaks after a dash, or as atoms 1 and 2 of its SMILES, and one step's rate isn't a film's etch rate. The functionals' values are def2-TZVPD single points by PySCF 2.15.1, in SMD water unless another continuum is named, on B3LYP-D4's structures, which a learned potential proposed, and with B3LYP-D4's vibrations. Any CCSD(T) is Psi4 1.11's DLPNO, with MP2's correction to the basis limit and ωB97M-V's solvation. The separate reactants are the cluster alone, and the etchant with its waters, each at 1 mol/L but for water, which is pure. Every method's barrier is along the path whose top is the lowest found by ωB97M-V, though it may start from a minimum beside that path, and every method's highest free energy is on that same path, which needn't be the lowest by the other methods. These calculations missed their check against measurements. ωB97M-V's barriers are 13 kJ/mol (17%) off on average for molecules in water, and order 49 of 53 clearly different pairs rightly, but its differences are about as far off as the measured ones are large. Against films' etch rates it's 27 kJ/mol (30%) off for Si, Ge and their compounds, and 44 (54%) too low for metals' oxides. It orders only 24 of 35 clear pairs of films rightly, and wrongly makes nitride faster than silica in dilute HF, and Ge slower than Si in H₂O₂.", {"for": ["OH⁻", "H₃O⁺ (hydrolysis)"], "about": "Water's own path also runs in such a bath, so a barrier above water's doesn't mean that this etchant slows the step."}, {"for": ["H₃O⁺ (hydrolysis)"], "about": "H₃O⁺ has to stay beside the bond, and one of its own few waters attacks, so its barrier is probably higher than in a bath. "}], "members": [{"member": "water", "ωB97M-V": 72.2, "PBE0-D3(BJ)": 65.3, "r²SCAN-D4": 57.0, "LC-ωPBE-D3(BJ)": 69.8, "CCSD(T)": 83.5, "ωB97M-V in C-PCM": 85.3}, {"member": "OH⁻", "ωB97M-V": 7.7, "PBE0-D3(BJ)": 13.9, "r²SCAN-D4": 6.1, "LC-ωPBE-D3(BJ)": 16.9, "CCSD(T)": 11.8, "ωB97M-V in C-PCM": 4.1}, {"member": "H₃O⁺ (hydrolysis)", "PBE0-D3(BJ)": 62.5, "r²SCAN-D4": 60.2, "LC-ωPBE-D3(BJ)": 63.3, "CCSD(T)": 73.2, "ωB97M-V in C-PCM": 65.5}, {"member": "HF", "ωB97M-V": 57.7, "PBE0-D3(BJ)": 57.6, "r²SCAN-D4": 46.9, "LC-ωPBE-D3(BJ)": 62.8, "CCSD(T)": 69.7, "ωB97M-V in C-PCM": 62.4}, {"member": "F⁻", "ωB97M-V": 57.0, "PBE0-D3(BJ)": 59.8, "r²SCAN-D4": 49.2, "LC-ωPBE-D3(BJ)": 69.1, "CCSD(T)": 59.8, "ωB97M-V in C-PCM": 57.8}, {"member": "HF₂⁻", "ωB97M-V": 54.1, "PBE0-D3(BJ)": 53.2, "r²SCAN-D4": 38.5, "LC-ωPBE-D3(BJ)": 60.5, "CCSD(T)": 66.6, "ωB97M-V in C-PCM": 60.7}, {"member": "H₃PO₄", "ωB97M-V": 58.6, "PBE0-D3(BJ)": 55.7, "r²SCAN-D4": 52.7, "LC-ωPBE-D3(BJ)": 59.8, "ωB97M-V in C-PCM": 60.0}]}, {"quantity": "the free energy of the whole reaction with the neutral reagent, between separate molecules with no explicit water at 25 °C, in kJ/mol", "methods_and_checks": ["Each cluster is a free molecule, whose name gives the bond that breaks after a dash, or as atoms 1 and 2 of its SMILES, and one step's rate isn't a film's etch rate. The functionals' values are def2-TZVPD single points by PySCF 2.15.1, in SMD water unless another continuum is named, on B3LYP-D4's structures, which a learned potential proposed, and with B3LYP-D4's vibrations. Any CCSD(T) is Psi4 1.11's DLPNO, with MP2's correction to the basis limit and ωB97M-V's solvation. The separate reactants are the cluster alone, and the etchant with its waters, each at 1 mol/L but for water, which is pure.", "Against eight measured equilibria, ωB97M-V's net reactions are 28 kJ/mol (109%) too favourable for the four in which HF replaces a borate's OH, and 6 (47%) off on average for the rest.", {"for": ["HF"], "about": "Against the NBS tables (Wagman et al., J. Phys. Chem. Ref. Data 11, Suppl. 2, 1982), ωB97M-V in SMD hydrates a lone HF 14 kJ/mol (43%) too weakly, and a water 4 kJ/mol (16%) too strongly, which by itself makes the side with HF too high."}], "members": [{"member": "water", "ωB97M-V": -10.5, "PBE0-D3(BJ)": -11.5, "r²SCAN-D4": -11.2, "LC-ωPBE-D3(BJ)": -10.7, "CCSD(T)": -9.6, "ωB97M-V in C-PCM": -9.5}, {"member": "HF", "ωB97M-V": -24.8, "PBE0-D3(BJ)": -24.6, "r²SCAN-D4": -27.4, "LC-ωPBE-D3(BJ)": -23.5, "CCSD(T)": -23.3, "ωB97M-V in C-PCM": -20.8}, {"member": "H₃PO₄", "ωB97M-V": 6.8, "PBE0-D3(BJ)": 7.2, "r²SCAN-D4": 7.4, "LC-ωPBE-D3(BJ)": 7.4, "CCSD(T)": 6.7, "ωB97M-V in C-PCM": 8.0}], "agreement": {"margin": 4.0, "all methods": {"on_each_member's_sign": {"agree": 3, "disagree": 0}, "on_each_pair's_order": {"agree": 3, "disagree": 0}}, "PBE0-D3(BJ) against ωB97M-V": {"on_each_member's_sign": {"agree": 3, "disagree": 0}, "on_each_pair's_order": {"agree": 3, "disagree": 0}, "mean_difference": -0.133, "mean_absolute_difference_as_percent_of_the_mean_size": 3.8, "mean_absolute_difference_in_changes_between_members_as_percent_of_their_mean_size": 4.4}, "r²SCAN-D4 against ωB97M-V": {"on_each_member's_sign": {"agree": 3, "disagree": 0}, "on_each_pair's_order": {"agree": 3, "disagree": 0}, "mean_difference": -0.9, "mean_absolute_difference_as_percent_of_the_mean_size": 9.3, "mean_absolute_difference_in_changes_between_members_as_percent_of_their_mean_size": 10.1}, "LC-ωPBE-D3(BJ) against ωB97M-V": {"on_each_member's_sign": {"agree": 3, "disagree": 0}, "on_each_pair's_order": {"agree": 3, "disagree": 0}, "mean_difference": 0.567, "mean_absolute_difference_as_percent_of_the_mean_size": 5.0, "mean_absolute_difference_in_changes_between_members_as_percent_of_their_mean_size": 4.7}, "CCSD(T) against ωB97M-V": {"on_each_member's_sign": {"agree": 3, "disagree": 0}, "on_each_pair's_order": {"agree": 3, "disagree": 0}, "mean_difference": 0.767, "mean_absolute_difference_as_percent_of_the_mean_size": 5.9, "mean_absolute_difference_in_changes_between_members_as_percent_of_their_mean_size": 5.1}, "ωB97M-V in C-PCM against ωB97M-V": {"on_each_member's_sign": {"agree": 3, "disagree": 0}, "on_each_pair's_order": {"agree": 3, "disagree": 0}, "mean_difference": 2.07, "mean_absolute_difference_as_percent_of_the_mean_size": 14.7, "mean_absolute_difference_in_changes_between_members_as_percent_of_their_mean_size": 9.5}}}]}